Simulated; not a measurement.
{"formula": "Pd2PtAg", "space_group": "R3m", "property": "magnetic ordering temperature, exchange couplings and magnons", "method": {"name": "r²SCAN linear response, with a classical Monte Carlo", "program": "The DFT code and UppASD 6.0.2"}, "notes": ["The spins are turned slightly, with all the electrons free to relax, and the energy is mapped on E = −Σ J e·e over pairs of unit vectors, so a positive J favours parallel spins.", "The Curie–Weiss temperature is much rougher than an ordering temperature, and can have the wrong sign where couplings compete.", "A coupling's neighbours are the number of such pairs that an atom of its first site has, on average.", "An element's sites are numbered as they come in the structure.", "The values leave out spin–orbit coupling."], "caution": "Some of these results are doubtful; see the notes after them.", "values": {"curie_temperature_K": 96, "mean_field_temperature_K": 159, "curie_weiss_temperature_K": 159, "model_keeps_the_order": true, "magnon_bandwidth_meV": 500, "mean_spins_with_what_they_induce_μB": {"Pd1": 0.23, "Pd2": 0.22, "Pt": 0.26}, "chief_couplings": [{"pair": "Pd1–Pd1", "distance_Å": 2.78, "neighbours": 6, "J_meV": 3.64}, {"pair": "Pd2–Pd2", "distance_Å": 2.78, "neighbours": 6, "J_meV": 3.44}, {"pair": "Pt–Pt", "distance_Å": 2.78, "neighbours": 6, "J_meV": 3.38}, {"pair": "Pd2–Pt", "distance_Å": 2.8, "neighbours": 3, "J_meV": 2.65}, {"pair": "Pd2–Pt", "distance_Å": 3.94, "neighbours": 3, "J_meV": 1.2}, {"pair": "Pd1–Pt", "distance_Å": 2.8, "neighbours": 3, "J_meV": 2.6}, {"pair": "Pd1–Pt", "distance_Å": 3.95, "neighbours": 3, "J_meV": 1.46}, {"pair": "Pd1–Pd2", "distance_Å": 5.46, "neighbours": 6, "J_meV": -0.07}, {"pair": "Pd1–Pd2", "distance_Å": 5.6, "neighbours": 3, "J_meV": 1.71}]}, "structure": {"cell": {"a": 2.776, "c": 27.884}, "sites": [["Pd", "3a", 0, 0, 0], ["Pd", "3a", 0, 0, 0.1687], ["Pt", "3a", 0, 0, 0.5841], ["Ag", "3a", 0, 0, 0.7512]], "relaxed_in": "r²SCAN", "starting_structure": "a calculated one from the Alexandria database"}, "ground_state": {"method": "r²SCAN", "program": "dft", "energy_above_hull_meV_per_atom": 38, "magnetic_order": "ferromagnetic", "kind_of_order_is_decided_in_this_method": false}, "notes_on_the_results": {"notes": ["In this calculation it is a metal.", "All of one atom's couplings add up to: Pd1 +40.9, Pd2 +38.9, Pt +43.3 meV. The model fades them out between 12 and 24 Å, and each sum is of the faded ones, though the chief couplings are given whole.", "In the model this order is stable against every small turn, so no spiral, canting or other order lies lower.", "In one direction its order has next to no stiffness, since its layers or chains are hardly coupled or since couplings cancel, and a lone layer or chain of such spins never quite orders. So the Monte Carlo's figure is only an estimate: the temperature at which the order spreads across the finite sample that was simulated, or across one of its layers. Whether and where the real crystal orders would depend on its anisotropy and on quantum fluctuations, which are left out.", "The magnons are from linear spin-wave theory without anisotropy, and the stiffness D of ħω = Dq² is 103 meV Å², the geometric mean of three principal values that run from 17 to 260. That is an exchange stiffness A of 0.47 pJ/m. But the long waves depend too much on distant couplings for that to be given as a value. The higher magnons would be broadened by the electrons' spin flips. The model holds these small moments at a fixed size, so its magnons may be far off.", "The response is on a k-mesh of 1,568 points, with a smearing of 0.1 eV.", "Moments this small change their size as they turn, which the model leaves out, so the temperatures may be wrong by a factor of two or more.", "A metal's distant couplings converge slowly. In our test on 142 metals of up to 16 atoms, by the force theorem, a k-mesh 1.5 times as fine, with the couplings faded out by 36 Å, changed the mean-field temperature by a median 1%. It changed those stiffnesses and magnon speeds that we would give as values by a median 3%, and one in ten by over 14%, and it reversed the order's stability against small turns in 9 of the metals.", "The remaining notes are on the crystal's structure and ground state.", "The crystal lies 38 meV per atom above another structure of this formula, one from OQMD in space group Cmmm.", "The magnetic order is undecided, since the lowest states are too close to rank with confidence. DFT often gives a metal weak moments that the real one lacks, so this one's may not be real.", "Spin–orbit coupling takes the ground state's largest spin moment from 0.25 to 0.16 μB."]}, "run_times": {"this_property": ["r²SCAN single point (4 atoms, 256 k-points, spin-polarised, light settings): 12 s on 4 vCPUs (Intel Xeon).", "r²SCAN single point with exchange couplings (4 atoms, 1,568 k-points, spin-polarised): 17 min on 8 vCPUs (Intel Xeon).", "UppASD, classical Heisenberg Monte Carlo temperature scan with the model's ground state and spin waves (3 spins and 4,173 couplings per cell, supercells of some thousands of spins): 14 min on 4 vCPUs (AMD EPYC).", "Together these used 3.2 vCPU-hours."]}}